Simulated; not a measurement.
{"formula": "Ba2Cu4SnSb3", "space_group": "P-4m2", "property": "electric field gradients and quadrupole couplings", "method": {"name": "r²SCAN", "program": "dft", "known_error": "In our tests on 74 crystals, 83 quadrupole couplings of various elements lay typically 10% from the measured ones, and within 25% four times in five, though small ones can be far off."}, "notes": ["The gradients are for atoms at rest. Vzz is the tensor's principal value of largest size. A coupling is the size of eQVzz/h, for the isotope's tabulated quadrupole moment Q (Stone, IAEA, INDC(NDS)-0833, 2021). A site's number counts its element's sites in the structure's order.", "Spin–orbit coupling is left out, which can move the gradients at and beside Sn and Sb. In our tests it moved some heavy elements' by next to nothing, and Bi's in Bi₂Se₃ by over half.", "The remaining notes are on the crystal's structure and ground state.", "r²SCAN puts grey tin, the reference for Sn, about 0.1 eV per atom too far below white tin, the metal (against the real difference in Mehl et al., arXiv:2010.07168). So a metal's formation energy can be about 0.1 eV too high for each Sn atom, as our fit to measured intermetallics also finds, with a wide scatter. That changes its energy above the hull only where elemental Sn is a competing phase."], "caution": "Some of these results are doubtful; see the notes after them.", "structure": {"cell": {"a": 4.655, "c": 10.863}, "sites": [["Ba", "2g", 0, 0.5, 0.2376], ["Cu", "1a", 0, 0, 0], ["Cu", "1b", 0.5, 0.5, 0], ["Cu", "2g", 0, 0.5, 0.6305], ["Sn", "1c", 0.5, 0.5, 0.5], ["Sb", "1d", 0, 0, 0.5], ["Sb", "2g", 0, 0.5, 0.875]], "relaxed_in": "r²SCAN", "starting_structure": "a calculated one from the Alexandria database"}, "values": {"sites": {"Ba": {"Vzz_1e21_V_per_m2": 3.47, "asymmetry": 0.47, "isotope": "137Ba", "quadrupole_coupling_size_MHz": 19.8, "highest_NQR_line_MHz": 10.3}, "Cu1": {"Vzz_1e21_V_per_m2": -0.12, "asymmetry": 0.0, "Vzz_axis": "along c", "isotope": "63Cu", "quadrupole_coupling_size_MHz": 0.618, "highest_NQR_line_MHz": 0.309}, "Cu2": {"Vzz_1e21_V_per_m2": -0.06, "asymmetry": 0.0, "Vzz_axis": "along c", "isotope": "63Cu", "quadrupole_coupling_size_MHz": 0.304, "highest_NQR_line_MHz": 0.152}, "Cu3": {"Vzz_1e21_V_per_m2": -1.84, "asymmetry": 0.3, "Vzz_axis": "along c (towards a neighbouring Sb)", "isotope": "63Cu", "quadrupole_coupling_size_MHz": 9.78, "highest_NQR_line_MHz": 4.96}, "Sn": {"Vzz_1e21_V_per_m2": -26.6, "asymmetry": 0.0}, "Sb1": {"Vzz_1e21_V_per_m2": -23.6, "asymmetry": 0.0, "isotope": "121Sb", "quadrupole_coupling_size_MHz": 309, "highest_NQR_line_MHz": 92.8}, "Sb2": {"Vzz_1e21_V_per_m2": 4.64, "asymmetry": 0.28, "isotope": "121Sb", "quadrupole_coupling_size_MHz": 60.9, "highest_NQR_line_MHz": 18.0}}}, "ground_state": {"method": "r²SCAN", "program": "dft", "energy_above_hull_meV_per_atom": 5, "magnetic_order": "none"}, "notes_on_the_results": {"notes": ["At Cu2, a coarser mesh of k-points changes the gradient by 15%.", "By Löwdin's projections, Cu1's d orbitals hold 9.78 electrons, and dxy + dx²−y² − (dxz + dyz)/2 − dz² is +0.01, with z along the axis of Vzz; Cu2's d orbitals hold 9.78 electrons, and dxy + dx²−y² − (dxz + dyz)/2 − dz² is +0.01, with z along the axis of Vzz; Cu3's d orbitals hold 9.75 electrons, and dxy + dx²−y² − (dxz + dyz)/2 − dz² is −0.01, with z along the axis of Vzz. These counts move charge from anions to cations, so they compare only between sites with like neighbours, and to about 0.03 electron. A positive imbalance makes Vzz more positive, but uneven p orbitals, which aren't counted, often outweigh it.", "At Ba, Sn, Sb1 and Sb2, a coarser mesh of k-points may change the gradient by up to a quarter, or by 0.04 × 10²¹ V/m² where it is small."]}, "run_times": {"this_property": ["r²SCAN single point with electric field gradients (10 atoms, 1,620 k-points): 31 s on 16 vCPUs (AMD EPYC).", "r²SCAN single point with electric field gradients (10 atoms, 784 k-points): 66 s on 4 vCPUs (AMD EPYC).", "r²SCAN single point (10 atoms, 384 k-points): 54 s on 4 vCPUs (AMD EPYC).", "Together these used 16 vCPU-minutes."]}}